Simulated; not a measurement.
{"formula": "Sr3CrN3", "space_group": "P6_3/m", "property": "plasma frequency and Fermi velocity", "method": {"name": "r²SCAN", "program": "The DFT code and BoltzTraP2 26.3.1", "known_error": "In our tests on 28 metals, its plasma frequencies missed the measured ones by 13% in the median and were mostly too high, most of all in the magnets Fe and FeSn, at 1.7 and 2.6 times the measured."}, "caution": "Some of these results are doubtful; see the notes after them.", "values": {"plasma_frequency_eV": null, "rms_fermi_velocity_1e5_m_per_s": null, "resistivity_times_mean_free_path_1e-16_ohm_m2": null}, "structure": {"cell": {"a": 7.787, "c": 5.211}, "sites": [["Sr", "6h", 0.357, 0.0833, 0.25], ["Cr", "2c", "1/3", "2/3", 0.25], ["N", "6h", 0.1224, 0.6839, 0.25]], "relaxed_in": "r²SCAN", "starting_structure": "a calculated one from the Materials Project"}, "ground_state": {"method": "r²SCAN", "program": "dft", "energy_above_hull_meV_per_atom": 0, "magnetic_order": "none"}, "notes_on_the_results": {"notes": ["BoltzTraP2 interpolated the bands from 1764 irreducible k-points. The sums over the Fermi surface are at 300 K, without spin–orbit coupling. The plasma frequency is Drude's, unscreened. All electrons are taken to have one mean free path λ, which isn't calculated. Correlations that make electrons heavier are left out. The figures below failed a check, so they are only a guide, and aren't given as values.", "The plasma frequency is 0.54 eV in the ab plane and 1.81 along c, with a root mean square of 1.14. The root-mean-square velocity is 2.82 × 10⁵ m/s.", "The resistivity times λ is 476 × 10⁻¹⁶ Ω m² in the ab plane and 45.6 along c, with a harmonic mean of 115.", "These figures aren't settled: between the two densest k-meshes that were used, the lowest, the middle and the highest plasma frequency differ by 0.00, 0.00 and 0.13 eV, and their root mean square by 6%.", "These figures fail our check of the slopes at some points, where the interpolated ones are about 11% too shallow.", "The remaining notes are on the crystal's structure and ground state.", "The ground state's bands, in r²SCAN, touch or overlap only slightly, and that functional can close a real gap."]}, "run_times": {"this_property": ["r²SCAN single point with band energies, 10 runs (14 atoms, 200 k-points): from 5 s (bands at 40 k-points) to 68 s (bands at 637 k-points) on 16 vCPUs, summing to 5.6 min.", "BoltzTraP2, band interpolation and Boltzmann transport, 5 runs (14 atoms): from 2 s (5 bands, 40 irreducible k-points) to 20 s (6 bands, 1,764 irreducible k-points) on 4 vCPUs (AMD EPYC), summing to 32 s.", "Together these used 92 vCPU-minutes."]}}